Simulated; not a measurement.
{"formula": "Bi2MnTe4", "space_group": "R-3m", "property": "relaxed structure and ground state", "method": {"name": "r²SCAN0", "program": "dft", "in_general": "The crystal is relaxed with density functional theory in a plane-wave PAW code, using r²SCAN0, a hybrid of r²SCAN with a quarter of exact exchange, with spin. DFT starts from a learned potential's guess (PET-MAD or PET-OMat) where that lies near the starting structure, and from the starting structure too where the guess goes far. A few collinear magnetic orders are tried wherever a moment survives, and the relaxation keeps the starting symmetry unless such an order lowers it. All this is at 0 K, for perfectly ordered crystals, without zero-point energy, spin–orbit coupling, a Hubbard U or long-range dispersion forces. Here r²SCAN relaxes each crystal first and searches its magnetic orders. r²SCAN0 then relaxes it again on a coarser k-mesh, and its energy is corrected to the usual mesh by the change that r²SCAN shows between the two. In HSE06, where we tested it, that leaves an error of about 2 meV per atom in an insulator, and up to 20 in a metal. Where both functionals give a crystal no moments and a gap of over 0.15 eV, and r²SCAN shows that the coarser mesh displaces its structure, that is corrected in the same way.", "caveats": ["Spin–orbit coupling, which is left out, may narrow this gap. In our tests on 266 insulators with bismuth, pooled over methods from PBE and r²SCAN to hybrids and G₀W₀, it took 0.45 eV off the gap in the median, and up to 1.7."]}, "values": {"volume_Å3_per_atom": 33.02, "density_g_per_cm3": 7.06, "formation_energy_eV_per_atom": -0.422, "band_gap_eV": 2.07, "least_direct_gap_eV": 2.12, "magnetic_order": "antiferromagnetic", "net_spin_moment_μB_per_formula_unit": 0.0, "largest_atomic_spin_moment_μB": 4.66}, "structure": {"cell": {"a": 4.332, "c": 42.663}, "sites": [["Bi", "6c", 0, 0, 0.4202], ["Mn", "3a", 0, 0, 0], ["Te", "6c", 0, 0, 0.1266], ["Te", "6c", 0, 0, 0.2962]], "relaxed_in": "r²SCAN0", "starting_structure": "a measured one from the Crystallography Open Database", "before_relaxation": {"space_group": "R-3m", "cell": {"a": 4.334, "c": 40.91}, "sites": [["Bi", "6c", 0, 0, 0.4249], ["Mn", "3a", 0, 0, 0], ["Te", "6c", 0, 0, 0.1333], ["Te", "6c", 0, 0, 0.2944]]}}, "measured": ["Measured at an unlisted temperature: a = 4.334 Å and c = 40.910 Å (Lee et al., CrystEngComm, 2013; COD 7210230). The relaxed volume is 4.2% larger. In the measured cell, the relaxed fractional coordinates put every atom within 0.28 Å of its measured place."], "notes_on_the_results": {"notes": ["Relaxed Bi₂MnTe₄: space group R-3m, 7 atoms in the primitive cell, 33.02 Å³ per atom, 7.06 g/cm³", "Neighbours: Bi has 6 Te (3 at 3.02 and 3 at 3.28 Å) [BiTe₆ octahedron, angles 83 to 93°]. Mn has 6 Te at 2.96 Å [MnTe₆ octahedron, angles 86 to 94°]. Te1 has 3 Bi at 3.02 Å. Te2 has 3 Mn at 2.96 Å and 3 Bi at 3.28 Å.", "The strongest bonds, judged by their lengths, form layers, and the shortest contact between those is Te–Te at 4.24 Å.", "DFT ends in this structure both from the starting structure and from a learned potential's guess. Those two relaxations were in r²SCAN, from whose result r²SCAN0 went on.", "Formation energy: −0.422 eV per atom, from rhombohedral Bi (space group R-3m), antiferromagnetic δ-Mn (space group Im-3m, not its usual form) and trigonal Te (space group P3_121).", "Magnetism: undecided, since r²SCAN0 can't rank its best parallel and opposed orders. The results here are for the one that is antiferromagnetic, with no net moment. Spins are parallel out to 13.00 Å, and opposed in all of the Mn–Mn pairs at 14.44 Å and in none at 15.01 Å. The spins form alternating (001) layers, 14.2 Å apart. The moments within atomic spheres, whose radii are about 0.4 of each atom's shortest bond and so grow with it, are Mn ±4.66, Te1 ±0.03 μB. r²SCAN searched the magnetic orders from six collinear starts, and its best with opposed spins was then relaxed in r²SCAN0, as were parallel spins. In r²SCAN0 it lies 0.1 meV per Mn below them, which is too little to rank them. The order that can't be ranked against this one has a net moment. In r²SCAN itself, the best order with opposed spins lies 1.2 meV per Mn below parallel spins.", "r²SCAN had relaxed the crystal to 33.16 Å³ per atom.", "Band gap (r²SCAN0): 2.07 eV, indirect. The least direct gap is 2.12 eV. That is in the zone of the magnetic cell, which is twice as large as the crystal's primitive cell and folds its bands. Spin–orbit coupling, which is left out, may narrow this gap. In our tests on 266 insulators with bismuth, pooled over methods from PBE and r²SCAN to hybrids and G₀W₀, it took 0.45 eV off the gap in the median, and up to 1.7. On this structure r²SCAN's gap is 1.11 eV, and its least direct gap is 1.22 eV."]}, "run_times": {"this_calculation": ["r²SCAN single point, 13 runs (spin-polarised): from 15 s (7 atoms, 64 k-points, light settings) to 72 s (14 atoms, 25 k-points) on 4 vCPUs, summing to 6.6 min.", "r²SCAN single point, 4 runs (spin-polarised): from 10 s (14 atoms, 64 k-points, light settings) to 41 s (28 atoms, 64 k-points, light settings) on 16 vCPUs (AMD EPYC), summing to 85 s.", "r²SCAN relaxation, 2 runs (7 atoms, 49 k-points, spin-polarised): 1.8 min (6 steps) and 2.2 min (12 steps) on 4 vCPUs (Intel Xeon).", "r²SCAN relaxation, 3 runs (spin-polarised): from 28 s (7 atoms, 200 k-points, 7 steps) to 43 s (14 atoms, 100 k-points, 6 steps) on 16 vCPUs (AMD EPYC), summing to 1.8 min.", "r²SCAN0 single point, 4 runs (spin-polarised): from 64 s (7 atoms, 50 k-points) to 3.5 min (14 atoms, 25 k-points) on 16 vCPUs (AMD EPYC), summing to 8.0 min.", "PBEsol+U single point, 2 runs (16 k-points, spin-polarised): 8 s (7 atoms) and 18 s (14 atoms) on 4 vCPUs (Intel Xeon).", "r²SCAN0 relaxation, 2 runs (spin-polarised, 6 steps): 4.9 min (7 atoms, 50 k-points) and 13 min (14 atoms, 25 k-points) on 16 vCPUs (AMD EPYC).", "r²SCAN single point with band energies, 3 runs (14 atoms, 100 k-points, spin-polarised): from 16 s (bands at 15 k-points) to 38 s (bands at 38 k-points) on 16 vCPUs (AMD EPYC), summing to 74 s.", "r²SCAN0 single point with band energies (14 atoms, 25 k-points, bands at 6 k-points, spin-polarised): 5.9 min on 16 vCPUs (AMD EPYC).", "Together these used 10 vCPU-hours."]}}